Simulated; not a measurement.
{"formula": "Cs2KNpF6", "space_group": "R-3m", "property": "Mössbauer parameters", "of": {"nucleus": "237Np"}, "method": {"name": "r²SCAN", "program": "dft", "known_error": "In our tests its isomer shifts missed 6 measured ones by 6 mm/s on average, of a range of 92."}, "notes": ["The parameters are for atoms at rest. They are calculated with harder PAW data than usual. Velocities are for the γ ray of 59.54 keV. They are calculated without the U, on the structure and in the magnetic order that r²SCAN+U gave. The coupling is eQVzz, for the ground level's tabulated quadrupole moment Q of +3886 mb (Stone, IAEA, INDC(NDS)-0833, 2021).", "The isomer shift is against NpAl₂, from the density at the nucleus by a straight line that is fitted to the measured shifts of 6 sites. So few sites, of which only one is in a metal, make the known error itself unsure. The one of Np(VI) was missed by 16 mm/s when it was left out of the fit. We haven't compared this nucleus's calculated couplings with measured ones.", "Spin–orbit coupling is left out, which can move the gradients at and beside Np. In our tests it moved some heavy elements' by next to nothing, and Bi's in Bi₂Se₃ by over half.", "The gradients are those of the magnetic state, whose order, uneven filling of the orbitals or slight distortion can give a site a gradient or an asymmetry that the structure's symmetry forbids.", "The remaining notes are on the crystal's structure and ground state.", "The ground state's moments on neptunium are the spins alone, without the orbital moments that spin–orbit coupling brings. The real moments on neptunium, and their order, may be quite different, or they may vanish.", "With spin–orbit coupling a gap in r²SCAN+U is usually too narrow, so it needn't be nearer the real one than the gap without.", "r²SCAN+U can choose the wrong magnetic order, or give one to a crystal that really has none."], "caution": "The crystal's structure or ground state is in some doubt; see the notes after the results.", "values": {"sites": {"Np": {"isomer_shift_mm_per_s": 34, "quadrupole_coupling_mm_per_s": null}}}, "structure": {"cell": {"a": 6.812, "c": 16.984}, "sites": [["Cs", "6c", 0, 0, 0.2608], ["K", "3a", 0, 0, 0], ["Np", "3b", 0, 0, 0.5], ["F", "18h", 0.1539, 0.8461, 0.5832]], "relaxed_in": "r²SCAN+U (U = 1 eV on Np)", "starting_structure": "a calculated one from the Alexandria database"}, "ground_state": {"method": "r²SCAN+U", "program": "dft", "energy_above_hull_meV_per_atom": 23, "magnetic_order": "ferromagnetic", "kind_of_order_is_decided_in_this_method": false}, "notes_on_the_results": {"notes": ["At Np the calculation gives a quadrupole coupling eQVzz of −63.84 mm/s, from Vzz = −32.6 along c and η = 0, with Vzz in 10²¹ V/m².", "No quadrupole coupling is given as a value, since the f shell may be partly filled, and this calculation can't be relied on for which of its orbitals are filled.", "No hyperfine field is given, since at Np it usually comes mostly from the 5f electrons' orbital moment, which needs spin–orbit coupling.", "The remaining notes are on the crystal's structure and ground state.", "The crystal's relaxation began in space group Fm-3m with 10 atoms in the primitive cell, and didn't keep that symmetry.", "The magnetic order is undecided, since the lowest states are too close to rank with confidence.", "The gap depends on the order: in r²SCAN+U and on the same k-points, another state, with opposed spins and no net moment, has a gap that is 0.06 eV wider.", "The electrons with a U may settle in several states, and this is the lowest that a search found in this cell. An order of f orbitals can distort a crystal far more here than it really does."]}, "run_times": {"this_property": ["r²SCAN single point, 2 runs (10 atoms, spin-polarised): 35 s (50 k-points) and 94 s (6×6×6 k-mesh) on 4 vCPUs (Intel Xeon).", "r²SCAN single point with electric field gradients (10 atoms, 6×6×6 k-mesh, spin-polarised, 800 eV cutoff): 3.8 min on 4 vCPUs (Intel Xeon).", "Together these used 24 vCPU-minutes."]}}